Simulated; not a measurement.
{"formula": "Mg2Rh5GeB2", "space_group": "P4/mbm", "property": "surface energy and work function", "of": {"face": "(2 1 0)", "terminations": ["Rh2B2, with Rh at 0.28 Å beneath it as cut", "Mg, with Mg at 0.63 Å and Rh3Ge at 0.73 Å beneath it as cut"]}, "method": {"name": "r²SCAN on a slab", "program": "dft", "known_error": "In our r²SCAN tests, work functions were 0.2 eV too low on average and up to 0.7 (37 faces of 16 crystals), and five elements' mean surface energies within 21% of measurement; compounds' are untested."}, "notes": ["The surface stress is rough: in our test on one face of a metal, it went from 0.8 to 1.9 N/m with the mesh and the thickness.", "The cut breaks 23.1 Mg–Rh (2.72 to 2.92 Å), 13.2 Rh–Rh (2.76 to 2.97 Å), 9.9 Mg–B (2.65 to 2.83 Å), 9.9 Rh–Ge (2.56 Å) and 6.6 Rh–B (2.15 to 2.20 Å) bonds per nm², for the two new faces together.", "The slab's two sides differ, so its energy and stress are their means, and any pair of numbers is in the order of the terminations.", "The slab is bare and stoichiometric. A learned potential (PET-OMat) chose its cut and starting positions, from which r²SCAN relaxed it, with its middle held. A reconstruction may have been missed, and no other thickness was tried."], "caution": "Some of these results are doubtful; see the notes after them.", "values": {"mean_surface_energy_J_per_m2": 2.08, "work_function_eV": [4.88, 4.2], "mean_tensile_surface_stress_averaged_over_directions_N_per_m": 1.0, "outer_atoms_move_out_from_slab_middle_A": [{"Rh": -0.18, "B": {"least": -0.38, "greatest": -0.28}}, {"Mg": -0.2}]}, "structure": {"cell": {"a": 9.331, "c": 2.909}, "sites": [["Mg", "4g", 0.1746, 0.6746, 0], ["Rh", "2c", 0, 0.5, 0.5], ["Rh", "8j", 0.0726, 0.2131, 0.5], ["Ge", "2a", 0, 0, 0], ["B", "4g", 0.375, 0.875, 0]], "relaxed_in": "r²SCAN", "starting_structure": "a measured one from the Crystallography Open Database", "slab": {"atoms": 60, "thickness_A": 12.5, "surface_cell": {"a": 2.91, "b": 20.86, "gamma": 90.0}}}, "ground_state": {"method": "r²SCAN", "program": "dft", "energy_above_hull_meV_per_atom": 0, "magnetic_order": "none"}, "notes_on_the_results": {"notes": ["The final run, on a finer mesh than the relaxation's, leaves forces of up to 0.12 eV/Å, so the moves are rough.", "Another cut of this face gives 2.03 J/m², as the mean of its two sides."]}, "run_times": {"this_property": ["The learned potential PET-OMat, first guess at the structure, which DFT may not use (20 atoms): 11 s on 4 vCPUs (AMD EPYC).", "The learned potential PET-OMat, screening and relaxations of candidate slabs, 3 runs (at most 112 atoms): from 40 s (1 face) to 3.2 min (9 faces) on 16 vCPUs (AMD EPYC), summing to 5.2 min.", "r²SCAN relaxation in a fixed cell, 6 runs (cell with vacuum): from 54 s (40 atoms, 39 k-points, 5 steps) to 2.8 min (60 atoms, 26 k-points, 5 steps) on 16 vCPUs (AMD EPYC), summing to 11 min.", "r²SCAN single point, 10 runs: from 22 s (20 atoms, 950 k-points) to 2.1 min (80 atoms, 50 k-points, cell with vacuum) on 16 vCPUs (AMD EPYC), summing to 12 min.", "Together these used 7.7 vCPU-hours.", "These runs were for 6 cuts of its faces together."]}}